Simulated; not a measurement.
{"formula": "Bi2AlCrO6", "space_group": "R3", "property": "phonon spectrum", "method": {"name": "harmonic phonons by finite displacements in r²SCAN+U", "program": "The DFT code for the forces and phonopy 4.13 for the interpolation, with our own scripts for the force constants and sums", "known_error": "In our tests of r²SCAN on magnetic insulators, mostly with a U, the highest optical frequency at Γ, without any longitudinal shift, was typically 1% from the measured one and at worst 35% (17 crystals), and the entropy, which lacks the spins' part, up to 22% too low (4)."}, "notes": ["The force constants are from frozen waves at 4 distinct wavevectors, on a superlattice that is at least 10 Å across.", "The LO–TO splitting is from Born charges and ε∞ found by perturbation theory with PBEsol+U, on the crystal as relaxed in PBEsol+U, with a U of 2.8 eV on Cr, so the longitudinal modes and the highest frequency are less sure than the rest.", "The sums over the modes are given whether or not the crystal survives to each temperature, and leave out anharmonicity, thermal expansion and the spins' part.", "An instability between the calculated wavevectors could be missed, as could a weak one to a uniform strain.", "The Debye temperature is that of a Debye spectrum with the same mean frequency, and can lie far from the usual one, which rests on the sound waves.", "The dispersion's lines are in the reciprocal axes of the conventional cell, and run from Γ up to the wave that doubles the primitive cell. A point with * is interpolated, which is least sure for the lowest branches, and can make a real mode imaginary. At ζ = 0 the longitudinal modes have their shift for that direction.", "Wavevectors q are in the reciprocal axes of the conventional cell.", "The vibrations are calculated without spin–orbit coupling, which can shift them with such heavy atoms.", "The remaining notes are on the crystal's structure and ground state.", "In our tests on oxides, the gap in r²SCAN with a U missed measured ones by 0.5 eV on average, and was about as often too wide as too narrow.", "With spin–orbit coupling a gap in r²SCAN+U is usually too narrow, so it needn't be nearer the real one than the gap without.", "r²SCAN+U can choose the wrong magnetic order, or give one to a crystal that really has none."], "values": {"has_imaginary_modes": false, "highest_frequency_cm-1": 721, "optical_frequencies_at_gamma_cm-1": [80, 80, 122, 133, 133, 154, 244, 244, 252, 338, 355, 355, 368, 368, 373, 388, 388, 418, 418, 421, 471, 515, 515, 579, 579, 581, 721], "frequencies_at_zone_boundary_cm-1": {"q = (0, 1/2, 1)": [55, 70, 76, 78, 109, 115, 174, 197, 214, 265, 279, 296, 305, 315, 330, 356, 366, 371, 388, 398, 434, 446, 501, 516, 528, 574, 575, 588, 640, 695], "q = (1/2, 0, 1/2)": [67, 73, 81, 86, 96, 99, 169, 190, 218, 246, 293, 304, 312, 324, 339, 350, 351, 370, 381, 414, 423, 436, 479, 501, 512, 542, 584, 587, 695, 700], "q = (0, 0, 3/2)": [71, 71, 76, 76, 108, 114, 201, 201, 234, 234, 285, 290, 303, 332, 332, 334, 365, 365, 400, 400, 434, 434, 499, 499, 517, 543, 585, 585, 689, 701]}, "dispersion_cm-1": {"(ζ, 0, 0)": {"ζ = 0": [0, 0, 0, 80, 93, 122, 133, 154, 214, 244, 244, 252, 338, 355, 365, 368, 373, 385, 388, 407, 418, 421, 471, 498, 515, 527, 579, 581, 649, 721], "ζ = 3/4*": [65, 65, 77, 87, 108, 111, 185, 199, 236, 251, 262, 278, 298, 330, 344, 352, 363, 380, 391, 402, 424, 431, 494, 498, 532, 550, 570, 590, 672, 704], "ζ = 3/2": [55, 70, 76, 78, 109, 115, 174, 197, 214, 265, 279, 296, 305, 315, 330, 356, 366, 371, 388, 398, 434, 446, 501, 516, 528, 574, 575, 588, 640, 695]}, "(ζ, ζ, 0)": {"ζ = 0": [0, 0, 0, 80, 93, 122, 133, 154, 214, 244, 244, 252, 338, 355, 365, 368, 373, 385, 388, 407, 418, 421, 471, 498, 515, 527, 579, 581, 649, 721], "ζ = 1/3*": [63, 69, 85, 89, 96, 109, 189, 228, 232, 247, 256, 286, 306, 314, 337, 354, 366, 378, 391, 408, 425, 437, 475, 512, 527, 559, 574, 587, 678, 693], "ζ = 1/2": [55, 70, 76, 78, 109, 115, 174, 197, 214, 265, 279, 296, 305, 315, 330, 356, 366, 371, 388, 398, 434, 446, 501, 516, 528, 574, 575, 588, 640, 695]}, "(0, 0, ζ)": {"ζ = 0": [0, 0, 0, 80, 80, 122, 133, 133, 220, 244, 244, 252, 338, 355, 355, 368, 368, 388, 388, 405, 418, 418, 471, 515, 515, 530, 579, 579, 636, 721], "ζ = 3/4*": [46, 47, 81, 86, 90, 117, 152, 167, 236, 241, 251, 264, 324, 345, 346, 364, 373, 379, 386, 396, 425, 426, 495, 507, 509, 538, 579, 585, 656, 718], "ζ = 3/2": [71, 71, 76, 76, 108, 114, 201, 201, 234, 234, 285, 290, 303, 332, 332, 334, 365, 365, 400, 400, 434, 434, 499, 499, 517, 543, 585, 585, 689, 701]}}, "density_of_states": {"bin_width_cm-1": 40, "percent_of_modes": [0, 9, 11, 1, 4, 6, 7, 6, 9, 11, 8, 2, 7, 4, 8, 0, 3, 4, 0]}, "mean_frequency_cm-1": 341, "mean_frequency_by_element_cm-1": {"Bi": 100, "Al": 392, "Cr": 321, "O": 416}, "debye_temperature_of_the_mean_frequency_K": 654, "widest_gap_cm-1": 46, "branch_groups": [{"branches": 6, "range_cm-1": [0, 122], "kinetic_energy_percent": {"Bi": 91}}, {"branches": 16, "range_cm-1": [133, 446], "kinetic_energy_percent": {"O": 66, "Cr": 16, "Al": 15}}, {"branches": 6, "range_cm-1": [469, 590], "kinetic_energy_percent": {"O": 87}}, {"branches": 2, "range_cm-1": [636, 721], "kinetic_energy_percent": {"O": 91}}], "zero_point_energy_meV_per_atom": 63.4, "vibrational_free_energy_meV_per_atom": {"50 K": 63, "100 K": 61, "200 K": 51, "298 K": 33, "600 K": -57, "1000 K": -233}, "vibrational_entropy_J_per_K_mol_atoms": {"50 K": 1.9, "100 K": 5.7, "200 K": 13.7, "298 K": 20.7, "600 K": 35.9, "1000 K": 48.1}, "isochoric_heat_capacity_J_per_K_mol_atoms": {"50 K": 3.6, "100 K": 7.9, "200 K": 15.4, "298 K": 19.4, "600 K": 23.3, "1000 K": 24.3}, "isochoric_specific_heat_at_298_K_J_per_g_K": 0.328, "mean_on_site_force_constant_N_per_m": {"Bi": 178, "Al": 265, "Cr": 359, "O": 185}, "rms_displacement_along_one_axis_at_298_K_Å": {"Bi": 0.076, "Al": 0.064, "Cr": 0.058, "O": 0.079}, "rms_displacement_along_one_axis_at_0_K_Å": {"Bi": 0.031, "Al": 0.043, "Cr": 0.035, "O": 0.055}, "rms_displacement_by_axis_at_298_K_Å": {"Bi": {"c": 0.068, "perpendicular to c": 0.079}, "Al": {"c": 0.065, "perpendicular to c": 0.063}, "Cr": {"c": 0.059, "perpendicular to c": 0.057}, "O": {"c": 0.078, "perpendicular to c": 0.079}}}, "structure": {"cell": {"a": 5.449, "c": 13.479}, "sites": [["Bi", "3a", 0, 0, 0], ["Bi", "3a", 0, 0, 0.4988], ["Al", "3a", 0, 0, 0.2235], ["Cr", "3a", 0, 0, 0.7219], ["O", "9b", 0.1171, 0.3399, 0.2932], ["O", "9b", 0.1217, 0.7676, 0.796]], "relaxed_in": "r²SCAN+U (U = 1 eV on Cr)", "starting_structure": "a calculated one from the Alexandria database"}, "ground_state": {"method": "r²SCAN+U", "program": "dft", "energy_above_hull_meV_per_atom": 39, "magnetic_order": "antiferromagnetic"}, "notes_on_the_results": {"notes": ["The optical frequencies at Γ are without the shift of the longitudinal modes, which takes none above the highest.", "The zone's boundary is listed only where a wave doubles the cell. The softest mode there has 98% of its kinetic energy on Bi, and moves the atoms mostly perpendicular to c. Bi moves furthest.", "The forces are those of its calculated antiferromagnetic order at 0 K."]}, "run_times": {"this_property": ["r²SCAN+U single point (20 atoms, 64 k-points, spin-polarised): 36 s on 4 vCPUs (AMD EPYC).", "r²SCAN+U single point, 92 runs (spin-polarised): from 10 s (20 atoms, 64 k-points) to 57 s (40 atoms, 32 k-points) on 16 vCPUs, summing to 53 min.", "PBEsol+U single point (20 atoms, 49 k-points, spin-polarised): 19 s on 4 vCPUs (Intel Xeon).", "PBEsol+U single point (20 atoms, 196 k-points, spin-polarised): 11 s on 16 vCPUs (AMD EPYC).", "PBEsol+U relaxation (20 atoms, 49 k-points, spin-polarised, 7 steps): 13 s on 16 vCPUs (AMD EPYC).", "PBEsol+U single point with band energies, 2 runs (20 atoms, 196 k-points, spin-polarised): 12 s (bands at 14 k-points) and 18 s (bands at 48 k-points) on 16 vCPUs (AMD EPYC).", "PBEsol+U DFPT permittivity and Born charges with their ground state (20 atoms, 64 k-points, further k-points of its own for the field's response, spin-polarised): 23 s on 16 vCPUs (AMD EPYC).", "phonopy, phonon spectrum and thermal properties from given force constants (10 atoms): 5 s on 4 vCPUs (Intel Xeon).", "phonopy, phonon density of states from given force constants (10 atoms): 3 s on 4 vCPUs (Intel Xeon).", "phonopy, phonon dispersion from given force constants (10 atoms): 2 s on 4 vCPUs (Intel Xeon).", "Together these used 14 vCPU-hours."]}}